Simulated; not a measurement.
{"formula": "Rb2Al2As2O7", "space_group": "P-3m1", "property": "orbital make-up of the electronic states", "method": {"name": "r²SCAN, with Löwdin's projections of the states", "program": "our DFT code", "known_error": "In our tests on 61 crystals, our DFT code and VASP agreed within 0.05 eV on a centre and 1 point on a share nine times in ten, but another choice of orbitals often changes a share by 10 to 60% of itself, and typically moves a centre by 0.1 eV, or by 0.3 for an early metal's d and 0.7 for a metal's p."}, "notes": ["Our DFT code projects the states on free atoms' orbitals, made orthogonal by Löwdin's method, and our own script averages over energy, so counts and shares are approximate.", "A shell's centre is the mean energy of the middle 80% of its filled states, over all its element's atoms, and its marks are the means around their 10% and 90% points. Its count includes its share of the bonds, so a formally empty shell has one too.", "What a shell has below the lowest energy that is counted, as in the 2s bands of N, O and F, is left out, so its count can be short.", "Energies are from the valence-band top, and states are counted down to −12 eV, or −17 for Rb 4p and As 4s. A shell may have gaps between its marks, so its centre is a mean and needn't be a level. Weight in a distant band can pull a mark far out, and the centre too.", "The shares of the highest filled and the lowest empty state are means over any states that are degenerate with them. Those within 0.3 eV can differ, since a flatter band nearby can outweigh that state.", "The rest of the states lies in shells that aren't named, such as most elements' outer s, or in no orbital, as between the atoms. Most metals' empty p shells aren't projected on, so their neighbours' counts and shares take in part of that weight.", "These states are calculated without spin–orbit coupling, which would split Rb 4p.", "The remaining notes are on the crystal's structure and ground state.", "The gap in r²SCAN is typically 20 to 30% too narrow, by our tests."], "structure": {"cell": {"a": 5.495, "c": 8.566}, "sites": [["Rb", "2d", "1/3", "2/3", 0.4065], ["Al", "2c", 0, 0, 0.1975], ["As", "2d", "1/3", "2/3", 0.8294], ["O", "1a", 0, 0, 0], ["O", "6i", 0.1727, 0.8273, 0.7222]], "relaxed_in": "r²SCAN", "starting_structure": "a calculated one, made by putting other elements into a structure from the Materials Project or the Crystallography Open Database and relaxing it with the learned potential PET-OMat"}, "values": {"filled_shells": {"Rb 4p": {"electrons_per_atom": 6.0, "centre_eV": -9.16, "lower_mark_eV": -9.5, "upper_mark_eV": -8.7}, "Al 3p": {"electrons_per_atom": 0.7, "centre_eV": -3.35, "lower_mark_eV": -6.5, "upper_mark_eV": -1.2}, "As 4s": {"electrons_per_atom": 1.3, "centre_eV": -6.53, "lower_mark_eV": -9.3, "upper_mark_eV": -0.1}, "As 4p": {"electrons_per_atom": 1.7, "centre_eV": -3.35, "lower_mark_eV": -5.2, "upper_mark_eV": -0.1}, "O 2p": {"electrons_per_atom": 5.1, "centre_eV": -2.49, "lower_mark_eV": -5.7, "upper_mark_eV": -0.5}}, "shares_within_0.3_eV_of_the_valence_band_top_percent": {"O 2p": 55, "As 4p": 22, "As 4s": 17, "Al 3p": 1, "the rest": 5}, "shares_within_0.3_eV_of_the_conduction_band_bottom_percent": {"As 4p": 49, "O 2p": 15, "Al 3p": 2, "As 4s": 1, "the rest": 32}, "shares_of_the_highest_filled_state_percent": {"O 2p": 55, "As 4p": 22, "As 4s": 18, "Al 3p": 1, "the rest": 4}, "shares_of_the_lowest_empty_state_percent": {"As 4p": 55, "O 2p": 14, "the rest": 31}}, "ground_state": {"method": "r²SCAN", "program": "our DFT code", "energy_above_hull_meV_per_atom": 0, "magnetic_order": "none"}, "notes_on_the_results": {"notes": ["The highest energy at which Rb 4p holds most of the states is −8.77 eV, with no empty range between that and the next filled states."]}, "run_times": {"this_property": ["Our DFT code, r²SCAN single point with density of states (13 atoms, 108 k-points, 1,008-point k-mesh for the density of states): 8 s on 16 vCPUs (AMD EPYC)."]}}